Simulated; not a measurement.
{"formula": "Ag5Au2", "space_group": "C2/c", "property": "Bader charges", "method": {"name": "r²SCAN, with Bader's analysis of the density", "program": "our DFT code", "known_error": "In our tests on over 100 crystals, our DFT code's and VASP's mean charges of an element differed by 0.01 e in the median, and by about 0.3 e at most, in perchlorates, where our DFT code's match a calculation with all the electrons."}, "notes": ["Sites are numbered by element in the order of the structure's list, and are given only where an element's atoms differ by 0.05 e or more.", "A Bader charge is not an oxidation state: in a salt it's usually smaller, and in an alloy it also counts how the atoms share the space.", "Our own script averages the atoms' charges, and gives any maximum of the density on a bond between two like atoms of a non-metal or metalloid to those atoms.", "Electrons between the atoms, as in an electride, count as an atom's unless the density has a maximum there.", "The values leave out spin–orbit coupling."], "structure": {"cell": {"a": 12.872, "b": 5.018, "c": 7.543, "beta": 92.72}, "sites": [["Ag", "4e", 0, 0.1673, 0.25], ["Ag", "8f", 0.1426, 0.1672, 0.9644], ["Ag", "8f", 0.215, 0.3348, 0.3222], ["Au", "8f", 0.0726, 0.333, 0.6078]], "relaxed_in": "r²SCAN", "starting_structure": "a calculated one from the Alexandria database"}, "values": {"mean_charges_e": {"Ag": 0.12, "Au": -0.3}, "charges_of_unlike_sites_e": {"Ag1": 0.17, "Ag2": 0.12, "Ag3": 0.1}, "mean_basin_volumes_Å3": {"Ag": 16.5, "Au": 19.5}}, "ground_state": {"method": "r²SCAN", "program": "our DFT code", "energy_above_hull_meV_per_atom": 10, "magnetic_order": "none"}, "run_times": {"this_property": ["Our DFT code, r²SCAN single point with Bader charges (14 atoms, 384 k-points): 19 s on 16 vCPUs (AMD EPYC)."]}}